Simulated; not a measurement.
{"material": "amorphous SiO₂/largely crystalline HfO₂ with an oxide layer of Al", "family": "dipole layers between amorphous silica and largely crystalline hafnia", "design": {"dopant": "Al", "codopant": null, "share": 50}, "added_cations_1e14_per_cm2": {"Al": 7.26}, "method": "Learned potentials made this structure. NEP89 quenched the two films, and PET-MAD relaxed them, and then, with every mass set to 25 u, melted the middle of the stack at 5000 K, held it at 3200 K for 4.5 ps, cooled it to 1400 K in 9 ps and then to 100 K, and relaxed it. r²SCAN at 500 eV (PAW, Γ point, dipole correction) then relaxed it for up to 12 steps, towards 0.12 eV/Å. Atoms tagged 0 stayed where the potentials put them, and those tagged 2 moved as one body. The undoped stacks' and crystalline oxides' values were calculated beforehand in the DFT code, with the same PAW files. A threshold shift is the vacuum step of a blank, which is the same stack with a layer of HfO₂, less this stack's.", "check_against_measurements": "This method missed its check: for six elements, differences between mean shifts were 0.32 V off, where 0.25 was allowed and predicting no change gives 0.44. That supports a large change's direction, and not its size. The other quantities are unchecked. Measured with Al alone, in other stacks: +40 mV for each 10¹⁴/cm² (Suarez-Segovia et al., IEEE Electron Device Letters), and +0.12 V for 0.56 nm of its oxide (Zheng et al., IEEE Transactions on Electron Devices, 2022).", "limits": "There is no silicon channel, gate metal or fixed charge, and the layer was put at the interface by hand. The potentials have no explicit long-range electrostatics. PET-MAD's energies favour large dipoles more than r²SCAN's do, so it probably exaggerates differences between layers. The slab's free faces can set its gap. The melt's height is fixed by an assumed volume for each oxide, which the added thickness mostly repeats.", "note": "This is one small glass. Its step scatters from glass to glass by 0.6 to 1.2 V, depending on the layer, so only the mean of many is a prediction. A state's shares are as the DFT code divides it among the atoms, and another division would give other shares.", "zero_of_the_shifts": "The blank only adds HfO₂ to HfO₂, which should shift nothing, yet its vacuum step lies 0.26 ± 0.05 V from that of the stack with no layer, for an unknown cause. So the zero of these shifts is unsure by about that much, and those from the blank were mostly more negative than the measured ones.", "threshold_shift_of_all_cells_V": {"mean": 0.183, "standard_error": 0.08, "cells": 128, "mean_from_the_stack_with_no_layer": 0.448}, "r2SCAN": {"vacuum_step_hafnia_less_silica_eV": -2.1, "slab_gap_eV": 3.901, "highest_filled_state_shares": {"Si": 0.02, "O": 0.95, "Hf": 0.02, "Al": 0.01}, "lowest_empty_state_shares": {"Si": 0.0, "O": 0.39, "Hf": 0.61, "Al": 0.0}, "threshold_shift_V": 0.853, "largest_force_left_eV_per_angstrom": 0.481, "dopants": {"Al": {"effective_coordination_number": 4.1, "oxygen_bond_angstrom": 1.797, "share_of_its_oxygens_on_Si": 0.35, "share_of_its_oxygens_on_Hf": 0.65}}, "Si_O_Si_bridges": 40, "oxygens_on_one_Si": 16, "O_O_bonds": 0}, "structure_from_the_learned_potentials": {"cell_angstrom": [10.5, 10.5, 28.0], "elements": "Si O O O O O O Si O Si O O Si O Si Si O O O O O O O Si O Si Si Si O Si O O Si O Si O O O Si Si O O O O O O Si Si O O O O O O Si Si O O O O O Si Si O O O O Si O Si O Si Hf O O Hf O O Hf Hf Hf O O Hf O O Hf O O O O O O Hf Hf O O Hf O O O O O O O O Hf O O Hf O O Hf Hf O O Hf O O O O O O Hf O Hf O O O Hf O O O Hf Hf Hf Hf O O O O O Hf Hf O O Al O Al O O O Al Al O Al Al O O Al O O Al O", "tags": "11101010101011101001100101010110001111101001011000011100110100110100000121111222111222112121221211121112111222122122121122212111121221212121222211111111111111111111", "positions_angstrom": [[6.223, 4.468, 15.237], [2.9, 10.207, 11.068], [0.472, 6.146, 13.159], [4.388, 4.452, 5.913], [1.893, 7.595, 11.428], [7.135, 4.186, 5.846], [1.871, 2.209, 11.596], [8.097, 5.47, 6.222], [9.583, 3.115, 13.881], [2.338, 1.19, 5.657], [6.36, 1.156, 9.684], [5.652, 2.505, 7.29], [5.755, 7.566, 9.506], [7.184, 6.76, 9.547], [7.362, 4.254, 11.635], [0.326, 8.301, 8.282], [9.069, 8.111, 12.044], [5.387, 7.601, 7.891], [7.51, 8.94, 6.824], [9.376, 0.743, 12.827], [3.07, 5.806, 12.845], [2.685, 3.723, 7.625], [7.8, 0.941, 7.415], [0.907, 3.259, 10.806], [9.202, 10.196, 5.269], [9.146, 2.28, 12.572], [0.176, 9.542, 5.6], [1.669, 6.102, 12.071], [9.549, 5.746, 5.521], [3.157, 1.347, 11.061], [8.25, 5.232, 12.523], [5.148, 8.707, 5.629], [6.307, 1.23, 8.062], [0.181, 9.492, 7.214], [1.791, 9.053, 10.679], [7.506, 2.672, 12.235], [9.649, 8.19, 9.378], [4.862, 6.802, 10.608], [7.333, 5.297, 8.903], [5.132, 10.328, 5.885], [5.771, 4.382, 12.0], [1.743, 5.409, 5.685], [5.978, 4.854, 8.127], [1.333, 4.831, 11.059], [0.517, 6.892, 7.492], [3.339, 1.783, 9.472], [6.087, 9.547, 13.539], [0.481, 6.482, 5.918], [0.49, 7.967, 5.132], [2.345, 2.781, 5.2], [3.814, 0.568, 5.34], [5.954, 9.088, 9.984], [1.716, 8.678, 9.092], [9.885, 2.984, 11.311], [2.765, 4.144, 6.055], [6.256, 7.944, 6.56], [7.669, 4.241, 10.072], [6.332, 10.495, 12.188], [8.501, 5.274, 7.797], [4.382, 1.822, 11.99], [6.557, 0.323, 5.222], [7.849, 10.387, 6.153], [6.733, 10.339, 10.618], [0.375, 9.748, 11.054], [1.267, 0.123, 5.028], [0.971, 2.82, 9.242], [5.297, 0.058, 7.511], [2.272, 2.344, 8.371], [1.971, 1.234, 7.241], [5.749, 4.013, 6.736], [7.004, 6.656, 5.942], [9.438, 9.022, 10.788], [9.927, 2.184, 22.537], [4.742, 7.231, 18.154], [4.568, 4.091, 19.055], [8.974, 7.464, 17.032], [7.141, 2.141, 17.301], [3.53, 3.933, 22.964], [2.087, 7.432, 21.442], [4.678, 5.681, 22.53], [0.359, 5.734, 18.945], [7.709, 9.073, 17.461], [5.705, 5.73, 14.404], [9.926, 5.683, 22.546], [5.927, 5.682, 20.945], [5.969, 0.431, 22.911], [0.527, 2.248, 18.755], [7.131, 3.879, 19.238], [8.778, 7.435, 22.972], [5.91, 4.53, 16.861], [8.781, 0.44, 22.972], [1.758, 0.441, 19.286], [8.779, 3.932, 22.967], [4.676, 9.179, 22.536], [0.589, 9.305, 18.876], [0.677, 9.177, 20.96], [2.224, 7.327, 16.017], [8.251, 3.891, 17.38], [9.082, 7.023, 15.006], [0.72, 3.935, 22.91], [4.883, 9.965, 17.557], [5.177, 8.262, 13.129], [9.835, 7.488, 19.023], [3.205, 9.18, 21.148], [6.955, 7.367, 19.425], [0.117, 8.843, 16.97], [9.51, 5.142, 14.053], [8.457, 2.185, 21.148], [0.721, 0.434, 22.91], [7.343, 7.434, 21.438], [9.81, 0.441, 18.704], [3.529, 7.432, 22.962], [9.928, 9.183, 22.547], [5.984, 5.664, 18.694], [8.456, 9.186, 21.161], [3.201, 5.682, 21.147], [8.398, 0.541, 17.255], [0.684, 2.182, 20.954], [7.891, 5.901, 17.668], [6.838, 0.459, 19.273], [0.675, 5.686, 20.958], [3.208, 2.181, 21.153], [5.97, 3.938, 22.91], [5.764, 2.355, 18.808], [3.53, 0.43, 22.966], [6.107, 9.074, 18.783], [4.205, 2.14, 17.508], [1.067, 1.368, 14.77], [9.741, 2.466, 16.943], [7.344, 0.435, 21.444], [1.963, 7.455, 19.005], [8.455, 5.685, 21.157], [5.969, 7.428, 22.906], [4.912, 6.383, 12.611], [7.34, 3.935, 21.438], [4.11, 0.503, 16.145], [4.676, 2.182, 22.543], [2.522, 9.968, 16.073], [5.93, 2.188, 20.96], [2.757, 5.266, 17.265], [0.72, 7.434, 22.92], [5.93, 9.178, 20.953], [2.092, 3.931, 21.438], [2.093, 0.431, 21.439], [8.321, 10.147, 10.461], [7.914, 4.417, 15.389], [3.092, 7.019, 17.647], [9.04, 0.318, 15.534], [1.526, 5.676, 16.023], [5.681, 3.091, 14.516], [1.732, 2.701, 17.186], [0.056, 5.994, 16.982], [1.303, 8.84, 15.626], [3.135, 3.632, 18.011], [1.844, 3.9, 19.344], [0.631, 2.707, 15.71], [9.053, 8.355, 13.759], [0.825, 4.382, 15.14], [5.281, 10.49, 14.64], [10.265, 0.375, 14.276], [0.19, 9.124, 14.259], [7.502, 9.059, 14.116], [5.598, 2.712, 12.803], [9.789, 4.03, 18.879]]}, "structure_after_r2SCAN": {"cell_angstrom": [10.5, 10.5, 28.0], "elements": "Si O O O O O O Si O Si O O Si O Si Si O O O O O O O Si O Si Si Si O Si O O Si O Si O O O Si Si O O O O O O Si Si O O O O O O Si Si O O O O O Si Si O O O O Si O Si O Si Hf O O Hf O O Hf Hf Hf O O Hf O O Hf O O O O O O Hf Hf O O Hf O O O O O O O O Hf O O Hf O O Hf Hf O O Hf O O O O O O Hf O Hf O O O Hf O O O Hf Hf Hf Hf O O O O O Hf Hf O O Al O Al O O O Al Al O Al Al O O Al O O Al O", "tags": "11101010101011101001100101010110001111101001011000011100110100110100000121111222111222112121221211121112111222122122121122212111121221212121222211111111111111111111", "positions_angstrom": [[6.164, 4.336, 14.929], [2.756, 10.156, 11.134], [0.637, 6.147, 13.519], [4.388, 4.452, 5.913], [1.836, 7.511, 11.516], [7.135, 4.186, 5.846], [1.787, 2.178, 11.582], [8.097, 5.47, 6.222], [9.613, 2.823, 13.857], [2.338, 1.19, 5.657], [6.303, 1.138, 9.683], [5.652, 2.505, 7.29], [5.688, 7.514, 9.487], [7.122, 6.711, 9.613], [7.456, 4.179, 11.54], [0.326, 8.301, 8.282], [8.784, 8.016, 11.953], [5.387, 7.601, 7.891], [7.51, 8.94, 6.824], [9.35, 0.607, 12.547], [3.083, 5.658, 12.848], [2.685, 3.723, 7.625], [7.8, 0.941, 7.415], [0.848, 3.254, 10.803], [9.202, 10.196, 5.269], [9.112, 2.151, 12.468], [0.176, 9.542, 5.6], [1.64, 6.044, 12.205], [9.549, 5.746, 5.521], [3.047, 1.282, 11.037], [8.427, 5.057, 12.454], [5.148, 8.707, 5.629], [6.307, 1.23, 8.062], [0.181, 9.492, 7.214], [1.701, 8.958, 10.741], [7.505, 2.583, 12.134], [9.599, 8.144, 9.321], [4.703, 6.694, 10.456], [7.336, 5.285, 8.894], [5.132, 10.328, 5.885], [5.848, 4.321, 11.806], [1.743, 5.409, 5.685], [5.978, 4.854, 8.127], [1.157, 4.824, 11.209], [0.517, 6.892, 7.492], [3.276, 1.697, 9.463], [5.757, 9.495, 13.424], [0.481, 6.482, 5.918], [0.49, 7.967, 5.132], [2.345, 2.781, 5.2], [3.814, 0.568, 5.34], [5.818, 9.027, 10.028], [1.682, 8.63, 9.151], [9.829, 2.93, 11.25], [2.765, 4.144, 6.055], [6.256, 7.944, 6.56], [7.765, 4.184, 9.986], [6.175, 10.509, 12.15], [8.501, 5.274, 7.797], [4.292, 1.779, 11.89], [6.557, 0.323, 5.222], [7.849, 10.387, 6.153], [6.623, 10.293, 10.59], [0.25, 9.571, 11.103], [1.267, 0.123, 5.028], [0.98, 2.881, 9.235], [5.297, 0.058, 7.511], [2.272, 2.344, 8.371], [1.971, 1.234, 7.241], [5.749, 4.013, 6.736], [7.004, 6.656, 5.942], [9.294, 8.92, 10.734], [9.879, 1.952, 22.002], [4.699, 7.037, 17.631], [4.507, 3.837, 18.618], [8.713, 7.204, 16.85], [7.164, 1.905, 16.84], [3.481, 3.701, 22.428], [2.039, 7.2, 20.906], [4.63, 5.449, 21.994], [0.542, 5.416, 18.299], [7.516, 8.89, 16.952], [5.793, 5.68, 14.142], [9.878, 5.451, 22.01], [5.879, 5.45, 20.41], [5.921, 0.199, 22.376], [0.548, 1.951, 18.26], [7.072, 3.594, 18.766], [8.73, 7.202, 22.437], [5.655, 4.373, 16.467], [8.733, 0.208, 22.436], [1.8, 0.274, 18.808], [8.731, 3.7, 22.432], [4.628, 8.947, 22.0], [0.755, 9.083, 18.26], [0.629, 8.945, 20.425], [2.183, 7.164, 15.561], [8.313, 3.593, 17.062], [8.725, 6.873, 14.781], [0.672, 3.703, 22.375], [4.612, 9.91, 17.246], [4.966, 8.18, 12.896], [9.892, 7.063, 18.542], [3.157, 8.948, 20.612], [6.948, 7.194, 18.852], [-0.221, 8.506, 16.559], [9.504, 4.984, 14.103], [8.408, 1.953, 20.613], [0.673, 0.201, 22.375], [7.294, 7.202, 20.903], [9.849, 0.158, 18.206], [3.481, 7.199, 22.427], [9.88, 8.951, 22.012], [5.897, 5.424, 18.228], [8.408, 8.954, 20.626], [3.153, 5.45, 20.611], [8.386, 0.26, 16.809], [0.636, 1.95, 20.419], [7.77, 5.523, 17.304], [6.802, 0.225, 18.765], [0.627, 5.454, 20.423], [3.16, 1.948, 20.618], [5.922, 3.706, 22.375], [5.727, 2.085, 18.288], [3.482, 0.198, 22.431], [5.94, 8.881, 18.265], [4.183, 1.987, 16.983], [1.265, 0.914, 14.452], [9.795, 2.199, 16.531], [7.296, 0.203, 20.908], [1.978, 7.251, 18.505], [8.406, 5.453, 20.622], [5.921, 7.196, 22.371], [4.88, 6.28, 12.436], [7.292, 3.703, 20.903], [3.51, 0.353, 15.94], [4.628, 1.95, 22.007], [2.034, 9.538, 16.452], [5.882, 1.956, 20.424], [2.532, 5.099, 16.836], [0.672, 7.202, 22.384], [5.882, 8.946, 20.418], [2.043, 3.699, 20.902], [2.045, 0.199, 20.904], [8.198, 10.057, 10.382], [7.836, 4.187, 15.119], [3.053, 6.84, 17.125], [9.113, 0.136, 15.108], [1.512, 5.514, 15.3], [5.608, 2.994, 14.223], [1.806, 2.302, 16.684], [-0.105, 5.594, 16.303], [1.046, 8.532, 15.346], [3.124, 3.437, 17.493], [1.849, 3.629, 18.813], [0.624, 2.364, 15.2], [8.692, 8.267, 13.669], [0.99, 3.985, 14.7], [4.706, 10.313, 14.443], [10.346, 0.086, 13.859], [0.052, 8.842, 13.934], [7.163, 9.048, 14.062], [5.604, 2.614, 12.549], [9.839, 3.793, 18.454]]}, "run_times": ["melt and quench of 2 cells with the learned potential PET-MAD, 64 runs (164 atoms): 2,243 to 5,578 s each on 4 vCPUs (AMD EPYC, Intel Xeon).", "r²SCAN relaxation, 128 runs (164 atoms): 92 to 671 s each on 16 vCPUs (AMD EPYC, Intel Xeon).", "HSE06 single point, 4 runs (164 atoms): 344 to 856 s each on 16 vCPUs (AMD EPYC, Intel Xeon)."]}